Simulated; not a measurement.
{"formula": "LiCu3Br4", "space_group": "I-42m", "property": "relaxed structure and formation energy", "method": {"name": "r²SCAN", "program": "dft", "known_error": "On oxides and halides in our tests, it missed measured formation enthalpies by 0.07 eV per atom and volumes by 1% on average. Its competing phases and elements may have used any of our builds. Put on one zero, their energies agreed within 0.13 meV per atom in nine of ten, but about one magnetic run in fifty ended in another state."}, "notes": ["A learned potential took the relaxation's first steps, and DFT finished it. No distortion of lower symmetry was looked for, except any that an order of spins or orbitals brings, so the crystal may be unstable against one.", "The hull is built from a list of measured and predicted phases of these elements, in the same method. Most of those were relaxed by a learned potential and then loosely by DFT, which in a few left the potential's cell as it was.", "In our tests the cohesive energies of 22 transition metals missed by 0.4 eV per atom on average, and a compound carries its elements' errors in proportion.", "A label such as Cu1 counts that element's sites, in the structure's order.", "The formation energy is relative to bcc Li, fcc Cu and solid Br₂.", "Our list of phases has no other structure of this formula, so none was compared.", "r²SCAN binds monovalent Cu in halides too weakly against divalent Cu and the metal, by 0.3 to 0.5 eV for each Cu atom in our tests against measurement. So it makes the real CuCl, CuBr and CuI unstable, and halides with less Cu too stable.", "r²SCAN puts Cu's and Ag's filled d levels too high, so such a compound's gap is typically 1 to 2 eV too narrow, and can close."], "structure": {"cell": {"a": 5.7, "c": 11.398}, "sites": [["Li", "2a", 0, 0, 0], ["Cu", "2b", 0, 0, 0.5], ["Cu", "4d", 0, 0.5, 0.25], ["Br", "8i", 0.2449, 0.2449, 0.3727]], "relaxed_in": "r²SCAN", "before_relaxation": {"source": "a calculated one from the Alexandria database", "space_group": "I-42m", "cell": {"a": 5.759, "c": 11.508}, "sites": [["Li", "2a", 0, 0, 0], ["Cu", "2b", 0, 0, 0.5], ["Cu", "4d", 0, 0.5, 0.25], ["Br", "8i", 0.2443, 0.2443, 0.3724]]}}, "values": {"formation_energy_eV_per_atom": -0.679, "energy_above_hull_meV_per_atom": 40, "cohesive_energy_eV_per_atom": 3.0, "band_gap_eV": 1.52, "gap_is_direct": true, "least_direct_gap_eV": 1.52, "density_g_per_cm3": 4.64, "volume_Å3_per_atom": 23.14, "magnetic_order": "none", "dimensions_of_bonding": 3, "is_polar": false, "nearest_neighbours_Å": {"Cu–Br": 2.45, "Li–Br": 2.52}, "neighbours": {"Li": "4 Br at 2.52 Å [LiBr₄ tetrahedron]", "Cu1": "4 Br at 2.45 Å [CuBr₄ tetrahedron]", "Cu2": "4 Br at 2.45 Å [CuBr₄ tetrahedron]", "Br": "3 Cu at 2.45 Å and 1 Li at 2.52 Å"}, "lowest_mixture_of_other_formulas": [{"formula": "Cu3Br4", "space_group": "P-43m", "share_of_atoms": 0.656, "formation_energy_eV_per_atom": -0.432, "structure_is_from": "OQMD"}, {"formula": "LiBr", "space_group": "P6_3mc", "share_of_atoms": 0.25, "formation_energy_eV_per_atom": -1.743, "structure_is_from": "the Materials Project"}, {"formula": "Cu", "share_of_atoms": 0.094}], "energy_above_that_mixture_meV_per_atom": 40}, "notes_on_the_results": {"notes": ["Through its 4 Br, Li shares corners with 12 Cu. Through its 4 Br, each Cu shares corners with 4 Li and 8 Cu (Cu–Br–Cu 110 to 111°).", "The LiBr in the mixture lies 7 meV per atom below its usual form, which is in space group Fm-3m (COD 9008664).", "No moments survive from a start with parallel spins.", "The band gap is direct, at Γ."]}, "run_times": {"relaxation_and_ground_state": ["The learned potential PET-MAD, first guess at the structure, which DFT may not use (8 atoms): 10 s on 4 vCPUs (AMD EPYC).", "r²SCAN single point, 2 runs (8 atoms): 11 s (75 k-points, spin-polarised) and 13 s (200 k-points) on 4 vCPUs (Intel Xeon).", "r²SCAN relaxation (8 atoms, 75 k-points, 4 steps): 13 s on 4 vCPUs (Intel Xeon).", "r²SCAN single point with band energies, 2 runs (8 atoms, 75 k-points): 10 s (bands at 3 k-points) and 12 s (bands at 38 k-points) on 4 vCPUs (Intel Xeon).", "Together these used 4.6 vCPU-minutes."]}}